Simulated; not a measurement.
{"formula": "Cu2ZnSnS4", "space_group": "Pmn2_1", "property": "core-level binding energy in X-ray photoemission", "of": {"line": "Sn 3d5/2"}, "method": {"name": "HSE06 without the valence electrons' spin–orbit coupling, with a core electron taken out of one atom in a supercell of 32 atoms, and the valence electrons relaxed (ΔSCF)", "program": "dft", "known_error": "In our tests without moments, this calculation in HSE06 put 15 measured lines of elements past Ti too low by 0.4 to 2.8 eV, so only differences between one element's crystals should be set against measurements."}, "notes": ["The hole leaves the supercell charged. The DFT code adds 0.27 eV for its periodic images, with the electrons' permittivity of 8.3 to 9.3 that it gives in r²SCAN.", "Counted from the valence band's top, an energy tells as much of that top as of the atom's charge, and a spectrum that is counted from the Fermi level would lie higher.", "The energies are the calculation's own, with no measured line to set their scale. In the supercell, the DFT code's search for a lower state of the electrons was off. Satellites, vibrations and surfaces are left out.", "The remaining notes are on the crystal's structure and ground state.", "A real form can lie above another if it is made at high pressure or temperature. DFT can also misrank two forms, as r²SCAN puts rutile above anatase, and hcp Co above bcc.", "r²SCAN puts Cu's and Ag's filled d levels too high, so such a compound's gap is typically 0.6 to 1.1 eV too narrow, and can close."], "caution": "The crystal's structure or ground state is in some doubt; see the notes after the results.", "structure": {"cell": {"a": 7.607, "b": 6.615, "c": 6.304}, "sites": [["Cu", "4b", 0.2508, 0.1683, 0], ["Zn", "2a", 0, 0.3341, 0.4953], ["Sn", "2a", 0, 0.664, 0.9957], ["S", "2a", 0, 0.3177, 0.867], ["S", "2a", 0, 0.671, 0.383], ["S", "4b", 0.2432, 0.1554, 0.3628]], "relaxed_in": "r²SCAN", "starting_structure": "a calculated one from the Materials Project"}, "values": {"binding_energy_from_the_valence_band_top_eV": 483.41, "counted_from": "the valence band's top"}, "ground_state": {"method": "r²SCAN", "program": "dft", "energy_above_hull_meV_per_atom": 10, "magnetic_order": "none"}, "notes_on_the_results": {"notes": ["The same calculation in plain r²SCAN gives 486.31 eV. Part of that difference is the core's own, and alike in all of the element's crystals.", "The remaining notes are on the crystal's structure and ground state.", "Another structure of this formula, a measured one (COD 4328658) in space group I-4, lies 8 meV per atom below the crystal."]}, "run_times": {"this_property": ["HSE06 single point (16 atoms, 32 k-points): 40 s on 16 vCPUs (AMD EPYC).", "r²SCAN DFPT permittivity and Born charges with their ground state (16 atoms, 96 k-points, further k-points of its own for the field's response): 1.8 min on 16 vCPUs (AMD EPYC).", "pydefect, image-charge correction: 2 s on 4 vCPUs (AMD EPYC).", "HSE06 ΔSCF core-level binding energy from a ground state and a spin-polarised core-hole run (32 atoms, 16 k-points): 12 min on 32 vCPUs (AMD EPYC).", "r²SCAN single point (16 atoms, 32 k-points): 13 s on 4 vCPUs (AMD EPYC).", "r²SCAN ΔSCF core-level binding energy from a ground state and a spin-polarised core-hole run (32 atoms, 16 k-points): 53 s on 16 vCPUs (AMD EPYC).", "Together these used 7.1 vCPU-hours."]}}